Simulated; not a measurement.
{"formula": "Ca2MnGaS5", "space_group": "Cmc2_1", "property": "relaxed structure and formation energy", "method": {"name": "r²SCAN", "program": "dft", "known_error": "On compounds other than oxides and halides in our tests, it missed measured formation enthalpies by 0.06 eV per atom and volumes by 1.6% on average. Its competing phases and elements may have used any of our builds. Put on one zero, their energies agreed within 0.13 meV per atom in nine of ten, but about one magnetic run in fifty ended in another state."}, "notes": ["A learned potential took the relaxation's first steps, and DFT finished it. No distortion of lower symmetry was looked for, except any that an order of spins or orbitals brings, so the crystal may be unstable against one.", "The hull is built from a list of measured and predicted phases of these elements, in the same method. Most of those were relaxed by a learned potential and then loosely by DFT, which in a few left the potential's cell as it was.", "In our tests the cohesive energies of 22 transition metals missed by 0.4 eV per atom on average, and a compound carries its elements' errors in proportion.", "A label such as Ca1 counts that element's sites, in the structure's order.", "Our list of phases has no other structure of this formula, so none was compared.", "Its gap is called direct or indirect in the zone of the magnetic cell, which is twice as large as the crystal's primitive cell and folds its bands.", "r²SCAN can choose the wrong magnetic order, or give one to a crystal that really has none."], "caution": "Some of these results are doubtful; see the notes after them.", "values": {"formation_energy_eV_per_atom": -1.518, "energy_above_hull_meV_per_atom": 70, "cohesive_energy_eV_per_atom": 4.3, "band_gap_eV": 0.19, "gap_is_direct": false, "least_direct_gap_eV": 0.21, "density_g_per_cm3": 3.22, "volume_Å3_per_atom": 20.9, "magnetic_order": "antiferromagnetic", "kind_of_order_is_decided_in_this_method": true, "net_moment_μB_per_formula_unit": 0.0, "dimensions_of_bonding": 3, "is_polar": true, "nearest_neighbours_Å": {"Ga–S": 2.22, "Mn–S": 2.43, "Ca–S": 2.74}, "neighbours": {"Ca1": "6 S at 2.74 to 2.95 Å", "Ca2": "8 S at 2.83 to 3.30 Å", "Mn": "6 S (4 at 2.43, 1 at 2.45 and 1 at 3.00 Å) [MnS₆ octahedron, uneven bonds, angles 81 to 99°]", "Ga": "4 S (1 at 2.22, 2 at 2.28 and 1 at 2.31 Å) [GaS₄ tetrahedron, angles 103 to 117°]", "S1": "2 Ga at 2.28 Å (107° apart), 2 Ca at 2.89 and 3.16 Å and 1 Mn at 3.00 Å", "S2": "2 Mn at 2.43 Å (98° apart) and 3 Ca (1 at 2.95 and 2 at 3.05 Å)", "S3": "1 Ga at 2.31 Å, 2 Mn at 2.43 Å and 1 Ca at 3.30 Å", "S4": "1 Mn at 2.45 Å and 4 Ca (2 at 2.74 and 2 at 2.83 Å)", "S5": "1 Ga at 2.22 Å and 4 Ca (2 at 2.85 and 2 at 2.95 Å)"}, "shortest_distances_of_other_pairs_Å": {"Mn–Ga": 3.46, "Ca–Mn": 3.65, "Ca–Ca": 3.68, "Mn–Mn": 3.68, "Ga–Ga": 3.68, "Ca–Ga": 3.99}, "lowest_mixture_of_other_formulas": [{"formula": "CaGa2S4", "space_group": "Fddd", "share_of_atoms": 0.389, "formation_energy_eV_per_atom": -1.319, "structure_is_from": "the Materials Project"}, {"formula": "CaS", "space_group": "Fm-3m", "share_of_atoms": 0.333, "formation_energy_eV_per_atom": -2.461, "structure_is_from": "the Materials Project"}, {"formula": "MnS2", "space_group": "P-3m1", "share_of_atoms": 0.167, "formation_energy_eV_per_atom": -0.782, "structure_is_by_analogy": true}, {"formula": "MnS", "space_group": "F-43m", "share_of_atoms": 0.111, "formation_energy_eV_per_atom": -1.12, "structure_is_from": "the Materials Project"}], "energy_above_that_mixture_meV_per_atom": 70}, "structure": {"cell": {"a": 3.682, "b": 17.258, "c": 11.84}, "sites": [["Ca", "4a", 0, 0.1012, 0], ["Ca", "4a", 0, 0.1214, 0.3445], ["Mn", "4a", 0, 0.2275, 0.6116], ["Ga", "4a", 0, 0.4301, 0.2042], ["S", "4a", 0, 0.054, 0.5923], ["S", "4a", 0, 0.2713, 0.977], ["S", "4a", 0, 0.2986, 0.2399], ["S", "4a", 0, 0.365, 0.6639], ["S", "4a", 0, 0.4891, 0.3711]], "relaxed_in": "r²SCAN", "before_relaxation": {"source": "a calculated one from the Alexandria database", "space_group": "Cmc2_1", "cell": {"a": 3.702, "b": 17.161, "c": 11.945}, "sites": [["Ca", "4a", 0, 0.1003, 0], ["Ca", "4a", 0, 0.1241, 0.3445], ["Mn", "4a", 0, 0.2292, 0.6099], ["Ga", "4a", 0, 0.4291, 0.2059], ["S", "4a", 0, 0.0556, 0.5929], ["S", "4a", 0, 0.2694, 0.9751], ["S", "4a", 0, 0.2954, 0.2383], ["S", "4a", 0, 0.3658, 0.6632], ["S", "4a", 0, 0.4902, 0.3721]]}}, "notes_on_the_results": {"notes": ["Through its 6 S, Ca1 shares a face with 1 Ca, edges with 3 Ca and 2 Mn, and corners with 6 Ca (Ca–S–Ca 131 to 163°), 1 Mn and 4 Ga. Through its 8 S, Ca2 shares faces with 3 Ca and 1 Mn, edges with 1 Ca and 2 Mn, and corners with 6 Ca, 2 Mn and 5 Ga. Through its 6 S, Mn shares a face with 1 Ca, edges with 4 Ca, 2 Mn and 2 Ga, and corners with 3 Ca. Through its 4 S, Ga shares edges with 2 Mn, and corners with 9 Ca and 2 Ga (Ga–S–Ga 107°).", "The formation energy is relative to fcc Ca, antiferromagnetic δ-Mn (lower in r²SCAN than its usual form), α-Ga and orthorhombic S₈.", "The MnS in the mixture lies 45 meV per atom below its usual form, which is in space group Fm-3m (COD 9008675).", "Calculated moments can open a gap as narrow as this crystal's in one that is really a metal, as r²SCAN's do in TaSe₂, though a real gap may also be wider."]}, "run_times": {"relaxation_and_ground_state": ["The learned potential PET-OMat, first guess at the structure, which DFT may not use (18 atoms): 11 s on 4 vCPUs (AMD EPYC).", "r²SCAN single point (18 atoms, 40 k-points, spin-polarised): 37 s on 4 vCPUs (AMD EPYC).", "r²SCAN single point, 13 runs (spin-polarised): from 20 s (18 atoms, 160 k-points, light settings) to 2.5 min (36 atoms, 120 k-points) on 16 vCPUs (AMD EPYC), summing to 12 min.", "r²SCAN relaxation, 3 runs (spin-polarised): from 22 s (18 atoms, 120 k-points, 2 steps) to 53 s (36 atoms, 36 k-points, 5 steps) on 16 vCPUs (AMD EPYC), summing to 1.9 min.", "r²SCAN single point with band energies, 2 runs (36 atoms, 120 k-points, spin-polarised): 3.2 min (bands at 54 k-points) and 3.8 min (bands at 86 k-points) on 16 vCPUs (AMD EPYC).", "Together these used 5.7 vCPU-hours."]}}